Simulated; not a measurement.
{"formula": "YCo2AsN", "space_group": "Cmcm", "property": "surface energy and work function", "of": {"face": "(1 0 0)", "termination": "YCo2AsN, with YCo2AsN at 1.77 Å beneath it as cut"}, "method": {"name": "r²SCAN on a slab", "program": "dft", "known_error": "In our r²SCAN tests on four faces of Fe and Ni, work functions were 0.25 to 1.0 eV too low, and Fe's mean surface energy matched measurement; other magnets' are untested."}, "notes": ["The slab was started in the crystal's magnetic order, and no other was tried at the face.", "The surface stress is rough: in our test on one face of a metal, it went from 0.8 to 1.9 N/m with the mesh and the thickness.", "The moments are sizes, for each element's outermost atoms, however deep those lie. Each is within a sphere whose radius is about 0.4 of its atom's shortest bond, so a change in that bond at the face changes the value by that alone.", "The cut breaks 21.3 Y–Co (3.05 to 3.13 Å), 10.6 Co–As (2.37 Å), 10.6 Y–N (2.49 Å), 5.3 Co–Co (2.70 Å), 5.3 Y–As (3.09 Å) and 5.3 Y–Y (3.54 Å) bonds per nm², for the two new faces together.", "The slab is bare and stoichiometric. A learned potential (PET-OMat) chose its cut and starting positions, from which r²SCAN relaxed it. A reconstruction may have been missed, and no other thickness was tried.", "The remaining notes are on the crystal's structure and ground state.", "r²SCAN can give a metal moments that are too large, or that the real one lacks, and can choose the wrong order.", "r²SCAN puts the magnetic metals Cr, Fe and Co too low in energy beside many of their compounds, so this crystal's energy above the hull may be too high."], "structure": {"cell": {"a": 3.537, "b": 11.062, "c": 6.804}, "sites": [["Y", "4c", 0, 0.4643, 0.25], ["Co", "8f", 0, 0.1633, 0.0503], ["As", "4c", 0, 0.735, 0.25], ["N", "4a", 0, 0, 0]], "relaxed_in": "r²SCAN", "starting_structure": "a guess, made by putting other elements into another crystal's structure, and relaxing or resizing it with learned potentials", "slab": {"atoms": 60, "thickness_A": 10.6, "surface_cell": {"a": 6.8, "b": 11.06, "gamma": 90.0}}}, "values": {"surface_energy_J_per_m2": 1.67, "work_function_eV": 4.14, "tensile_surface_stress_averaged_over_directions_N_per_m": 0.4, "outer_atoms_move_out_from_slab_middle_A": {"Co": -0.06, "As": 0.29, "Y": -0.34, "N": -0.12}, "moment_within_spheres_of_topmost_atoms_μB": {"Co": 1.37}, "their_moment_within_spheres_in_the_crystal_μB": {"Co": 1.1}}, "ground_state": {"method": "r²SCAN", "program": "dft", "energy_above_hull_meV_per_atom": 83, "magnetic_order": "antiferromagnetic"}, "run_times": {"this_property": ["The learned potential PET-OMat, first guess at the structure, which DFT may not use (10 atoms): 17 s on 4 vCPUs (AMD EPYC).", "The learned potential PET-OMat, screening and relaxations of candidate slabs, 3 runs (at most 96 atoms): from 34 s (1 face) to 5.8 min (14 faces) on 16 vCPUs, summing to 7.2 min.", "r²SCAN relaxation in a fixed cell, 4 runs (spin-polarised, cell with vacuum): from 1.9 min (20 atoms, 121 k-points, 9 steps) to 9.8 min (50 atoms, 28 k-points, 13 steps) on 16 vCPUs (AMD EPYC), summing to 19 min.", "r²SCAN single point, 8 runs (spin-polarised): from 45 s (10 atoms, 2,560 k-points) to 3.5 min (40 atoms, 80 k-points, cell with vacuum) on 16 vCPUs, summing to 17 min.", "Together these used 12 vCPU-hours.", "These runs were for 4 cuts of its faces together."]}}